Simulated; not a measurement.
{"formula": "CsRbSnCl4", "space_group": "I4mm", "property": "relaxed structure and formation energy", "method": {"name": "r²SCAN+rVV10", "program": "dft"}, "notes": ["A learned potential took the relaxation's first steps, and DFT finished it. No distortion of lower symmetry was looked for, except any that an order of spins or orbitals brings, so the crystal may be unstable against one.", "The values with spin–orbit coupling rest on a further run, with no atom moved. All the others leave it out.", "The hull is built from a list of measured and predicted phases of these elements, in the same method. Most of those were relaxed by a learned potential and then loosely by DFT, which in a few left the potential's cell as it was.", "A label such as Cl1 counts that element's sites, in the structure's order.", "The formation energy is relative to bcc Cs, bcc Rb, grey Sn and Cl₂ molecules.", "Our list of phases has no other structure of this formula, so none was compared.", "The gap of a halide in r²SCAN+rVV10 is typically 25 to 35% too narrow, by our tests.", "With spin–orbit coupling a gap in r²SCAN+rVV10 is usually too narrow, so it needn't be nearer the real one than the gap without."], "structure": {"cell": {"a": 5.468, "c": 16.849}, "sites": [["Cs", "2a", 0, 0, 0], ["Rb", "2a", 0, 0, 0.2783], ["Sn", "2a", 0, 0, 0.641], ["Cl", "2a", 0, 0, 0.4679], ["Cl", "2a", 0, 0, 0.8014], ["Cl", "4b", 0, 0.5, 0.1481]], "relaxed_in": "r²SCAN+rVV10", "before_relaxation": {"source": "a calculated one from the Alexandria database", "space_group": "I4mm", "cell": {"a": 5.592, "c": 17.148}, "sites": [["Cs", "2a", 0, 0, 0], ["Rb", "2a", 0, 0, 0.2819], ["Sn", "2a", 0, 0, 0.6426], ["Cl", "2a", 0, 0, 0.4721], ["Cl", "2a", 0, 0, 0.8029], ["Cl", "4b", 0, 0.5, 0.148]]}}, "values": {"formation_energy_eV_per_atom": -1.833, "energy_above_hull_meV_per_atom": 55, "cohesive_energy_eV_per_atom": 3.31, "band_gap_eV": 1.68, "gap_is_direct": true, "least_direct_gap_eV": 1.68, "density_g_per_cm3": 3.16, "volume_Å3_per_atom": 35.98, "magnetic_order": "none", "formation_energy_with_spin_orbit_eV_per_atom": -1.828, "band_gap_with_spin_orbit_eV": 1.5, "least_direct_gap_with_spin_orbit_eV": 1.5, "dimensions_of_bonding": 3, "is_polar": true, "nearest_neighbours_Å": {"Sn–Cl": 2.7, "Rb–Cl": 3.19, "Cs–Cl": 3.35}, "neighbours": {"Cs": "9 Cl (1 at 3.35, 4 at 3.70 and 4 at 3.90 Å)", "Rb": "9 Cl (1 at 3.19, 4 at 3.50 and 4 at 3.89 Å)", "Sn": "6 Cl (1 at 2.70, 4 at 2.74 and 1 at 2.92 Å) [SnCl₆ octahedron]", "Cl1": "1 Sn at 2.92 Å, 1 Rb at 3.19 Å and 4 Cs at 3.90 Å", "Cl2": "1 Sn at 2.70 Å, 1 Cs at 3.35 Å and 4 Rb at 3.89 Å", "Cl3": "2 Sn at 2.74 Å (175° apart), 2 Rb at 3.50 Å and 2 Cs at 3.70 Å"}, "lowest_mixture_of_other_formulas": [{"formula": "CsSnCl3", "space_group": "P2_1/c", "share_of_atoms": 0.476, "formation_energy_eV_per_atom": -1.724, "structure_is_from": "the Materials Project"}, {"formula": "Rb3SnCl5", "space_group": "Pnma", "share_of_atoms": 0.429, "formation_energy_eV_per_atom": -1.968, "structure_is_by_analogy": true}, {"formula": "CsCl", "space_group": "Pm-3m", "share_of_atoms": 0.095, "formation_energy_eV_per_atom": -2.341, "structure_is_from": "the Materials Project"}], "energy_above_that_mixture_meV_per_atom": 55}, "notes_on_the_results": {"notes": ["Through its 6 Cl, Sn shares corners with 4 Sn (Sn–Cl–Sn 175°). That count leaves out Cs and Rb.", "No moments survive from a start with parallel spins.", "The band gap is direct, at the zone-boundary point k = (0.5, 0.5, 0). Here k is in the reciprocal axes of the conventional cell."], "on_the_method": {"known_error": "On compounds with a large volume per atom in our tests, it missed measured formation enthalpies by 0.06 eV per atom and volumes by 1.7% on average. Its competing phases and elements may have used any of our builds. Put on one zero, their energies agreed within 0.13 meV per atom in nine of ten, but about one magnetic run in fifty ended in another state."}}, "run_times": {"relaxation_and_ground_state": ["The learned potential PET-MAD, first guess at the structure, which DFT may not use (7 atoms): 11 s on 4 vCPUs (AMD EPYC).", "r²SCAN+rVV10 single point, 2 runs (7 atoms, 32 k-points): 10 s and 11 s (spin-polarised) on 4 vCPUs (Intel Xeon).", "r²SCAN+rVV10 relaxation (7 atoms, 32 k-points, 8 steps): 33 s on 4 vCPUs (Intel Xeon).", "r²SCAN+rVV10 relaxation (7 atoms, 147 k-points, 7 steps): 18 s on 16 vCPUs (Intel Xeon).", "r²SCAN+rVV10 single point with band energies, 2 runs (7 atoms, 36 k-points): 16 s (bands at 16 k-points) and 19 s (bands at 51 k-points) on 4 vCPUs (Intel Xeon).", "r²SCAN+rVV10+SOC single point with band energies (7 atoms, 32 k-points, bands at 7 k-points): 39 s on 4 vCPUs (Intel Xeon).", "r²SCAN+rVV10+SOC single point with band energies (7 atoms, 32 k-points, with a search for the band edges over many further k-points): 20 s on 16 vCPUs (Intel Xeon).", "Together these used 19 vCPU-minutes."]}}